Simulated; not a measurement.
{"material": "amorphous In₄₇Zn₂₇Sn₂₆ oxide", "family": "amorphous oxide semiconductors", "design": {"base": "In", "second": "Sn", "second_percent": 26, "third": "Zn", "third_percent": 27, "fourth": null, "fourth_percent": 0}, "nominal_atomic_percent": {"In": 18.84, "O": 59.92, "Sn": 10.42, "Zn": 10.82}, "method": "One cell of this glass, which learned potentials quenched from the melt and DFT then relaxed. One cell's values scatter about the glass's. Springs kept the hot anions from pairing. So fast a quench leaves more disorder than a real glass has, and the composition may really crystallise or unmix. VASP then calculated the cells in r²SCAN+rVV10 at one k-point, without spin. A cell counts as relaxed if no force is over 0.15 eV/Å. A learned potential proposes how the ions follow a strain or a field, and directions in which it slides are pinned. That can leave one cell's modulus a fifth too high. The moduli are Voigt's averages, an upper bound. Neighbours are counted within 1.32 times the cation's usual distance to its three nearest anions, and their means are over the cations. The mean bond length averages each kind of bond's median. The formation energy is from the elements' crystals and molecules, whose runs had their own cutoff and k-meshes, with no correction. The electrons' responses are plain r²SCAN's. ε∞ is from our DFT code, by perturbation theory on a 3×3×3 mesh, with the cells as VASP had relaxed them. The ions' part of κ is VASP's, with Born charges from a finite field at one k-point. The spectrum is VASP's, of independent electrons on a 3×3×3 mesh, with the empty bands raised by HSE06's shift. Tauc's line is fitted where α is 30,000 to 200,000 per cm, and no gap is given where it ends well below the cells' lowest transitions. The index is at 633 nm, from our DFT code's ε∞, with that spectrum's dispersion.", "check_against_measurements": {"summary": "Against measurements on dense films and bulk glasses of oxides and oxynitrides, this method's mean error, and its root-mean-square error in a change, were: density 1% low and 5% (45 cases); Young's modulus 18% low and 21% (29 cases); index 1% high and 3% (34 cases); dielectric constant κ 3% low and 37% (76 cases); Tauc gap 13% low and 23% (31 cases, and 1 with no value). Over amorphous materials of all sorts, they were 1% high and 2% for 50 bond lengths, and 1% high and 13% for 53 coordination numbers. No formation energy or thermal conductivity was compared. Those cases had ε∞ from VASP's finite field at one k-point, so the index and κ with our DFT code's ε∞ haven't been compared with measurements.", "properties": {"density": {"bar": "met", "least_change_taken_as_resolved": "12%"}, "Young's modulus": {"bar": "missed, with an error in a change of 21% (23% among films), against a bar of 11% and 64% for predicting no change", "least_change_taken_as_resolved": "26%"}, "refractive index": {"bar": "missed, with an error in a change of 4.1% among films, against a bar of 3.5% and 19% for predicting no change", "least_change_taken_as_resolved": "7%"}, "dielectric constant κ": {"bar": "missed, with an error in a change of 37% (45% among films), against a bar of 15% and 90% for predicting no change", "least_change_taken_as_resolved": "57%"}, "mean bond length": {"bar": "missed, with an error in a change of 2.7% among films, against a bar of 2% and 22% for predicting no change", "least_change_taken_as_resolved": "4%"}, "mean coordination number": {"bar": "missed, with an error in a change of 13% (15% among films), against a bar of 10% and 69% for predicting no change", "least_change_taken_as_resolved": "17%"}}}, "atoms_in_the_cell": {"In": 18, "O": 58, "Sn": 10, "Zn": 11}, "density_g_per_cm3": 6.691, "youngs_modulus_gpa": 125.762, "mean_coordination": 5.41, "mean_bond_length_angstrom": 2.103, "formation_energy_ev_per_atom": -1.744, "static_dielectric_constant": 15.412, "refractive_index": 2.186, "bulk_modulus_gpa": 129.518, "shear_modulus_gpa": 46.99, "electronic_dielectric_constant": 4.485, "hse06_gap_between_levels_at_gamma_ev": 2.02, "failures": [], "structure_from_the_learned_potential": {"cubic_cell_side_angstrom": 10.677, "positions_angstrom": {"In": [[9.186, 0.274, 4.756], [0.043, 7.488, 9.549], [7.684, 7.382, 10.566], [1.792, 7.863, 1.553], [8.936, 1.166, 7.888], [4.71, 4.896, 1.418], [7.187, 3.002, 4.247], [6.893, 6.78, 6.189], [4.123, 4.881, 6.32], [9.544, 10.5, 0.75], [3.327, 10.619, 6.719], [3.658, 10.44, 1.36], [1.423, 10.398, 9.432], [7.137, 6.377, 3.013], [6.863, 10.61, 2.145], [1.264, 2.768, 6.342], [4.019, 2.393, 3.852], [10.507, 5.394, 1.493]], "O": [[2.669, 0.913, 10.572], [5.619, 3.448, 5.663], [2.709, 1.017, 2.741], [2.764, 1.442, 5.309], [7.601, 1.396, 5.918], [2.802, 6.889, 5.191], [0.267, 1.653, 4.56], [2.716, 3.842, 7.623], [7.545, 9.728, 4.035], [1.224, 6.283, 0.179], [5.761, 1.228, 3.758], [7.961, 1.31, 0.756], [0.983, 8.765, 8.242], [3.746, 3.24, 1.957], [8.627, 6.215, 1.422], [4.012, 9.103, 8.078], [8.409, 6.897, 4.519], [0.232, 1.385, 1.549], [3.198, 8.666, 0.233], [0.421, 9.063, 0.339], [8.459, 1.533, 3.243], [2.503, 6.563, 7.932], [3.936, 5.462, 9.993], [8.232, 5.22, 6.628], [6.117, 3.679, 0.21], [1.639, 3.344, 10.191], [10.155, 2.936, 7.552], [6.511, 4.378, 2.761], [0.548, 6.756, 3.018], [3.3, 4.2, 4.594], [9.694, 10.389, 6.668], [4.521, 9.489, 5.161], [8.861, 8.053, 8.963], [7.706, 2.802, 8.592], [1.037, 4.004, 2.581], [9.05, 4.066, 3.896], [10.202, 0.745, 9.585], [5.058, 2.568, 8.829], [2.026, 1.1, 7.891], [0.783, 4.739, 5.44], [5.447, 0.466, 0.613], [5.394, 5.953, 7.549], [10.388, 7.462, 6.04], [5.363, 0.5, 6.992], [3.306, 6.425, 2.574], [1.8, 9.57, 5.739], [10.668, 5.464, 8.748], [5.999, 6.567, 1.228], [5.133, 9.078, 2.398], [5.592, 6.755, 4.512], [7.694, 5.395, 9.565], [5.904, 8.084, 9.632], [9.543, 3.63, 0.932], [10.497, 9.756, 3.563], [7.022, 8.838, 6.748], [8.053, 9.11, 1.158], [7.224, 0.232, 8.981], [2.523, 9.097, 3.082]], "Sn": [[6.476, 1.804, 10.175], [1.571, 0.026, 4.063], [2.029, 5.03, 9.203], [1.583, 7.769, 6.587], [6.233, 10.528, 5.262], [8.953, 4.454, 8.293], [4.111, 8.001, 3.874], [1.911, 5.406, 3.89], [5.942, 9.592, 8.308], [10.096, 2.669, 2.887]], "Zn": [[6.143, 2.382, 7.17], [7.73, 4.333, 0.968], [9.973, 7.983, 4.097], [5.74, 4.691, 9.194], [2.156, 2.401, 1.279], [4.929, 8.042, 0.712], [3.157, 2.221, 9.071], [4.183, 7.212, 8.786], [9.206, 8.647, 7.179], [10.574, 2.441, 10.432], [9.639, 5.372, 5.276]]}}, "structure_relaxed_by_dft": {"cubic_cell_side_angstrom": 10.674, "positions_angstrom": {"In": [[9.186, 0.274, 4.753], [0.029, 7.481, 9.556], [7.675, 7.372, 10.562], [1.792, 7.858, 1.548], [8.934, 1.162, 7.884], [4.706, 4.894, 1.416], [7.193, 3.008, 4.252], [6.889, 6.781, 6.187], [4.128, 4.869, 6.326], [9.543, 10.496, 0.756], [3.326, 10.625, 6.719], [3.654, 10.449, 1.356], [1.421, 10.392, 9.423], [7.136, 6.381, 3.014], [6.852, 10.603, 2.143], [1.264, 2.763, 6.349], [4.019, 2.394, 3.847], [10.507, 5.389, 1.496]], "O": [[2.657, 0.915, 10.569], [5.627, 3.449, 5.666], [2.707, 1.015, 2.742], [2.768, 1.45, 5.31], [7.607, 1.396, 5.919], [2.8, 6.896, 5.182], [0.267, 1.653, 4.56], [2.718, 3.842, 7.621], [7.544, 9.724, 4.032], [1.227, 6.275, 0.181], [5.759, 1.223, 3.761], [7.954, 1.303, 0.766], [0.974, 8.752, 8.244], [3.755, 3.23, 1.95], [8.63, 6.218, 1.426], [4.001, 9.109, 8.082], [8.402, 6.905, 4.524], [0.232, 1.38, 1.547], [3.197, 8.676, 0.233], [0.418, 9.056, 0.342], [8.458, 1.541, 3.246], [2.509, 6.557, 7.923], [3.931, 5.458, 9.992], [8.229, 5.218, 6.622], [6.115, 3.675, 0.223], [1.635, 3.346, 10.185], [10.151, 2.934, 7.546], [6.512, 4.381, 2.773], [0.551, 6.747, 3.019], [3.318, 4.207, 4.585], [9.699, 10.383, 6.664], [4.515, 9.488, 5.157], [8.849, 8.056, 8.964], [7.708, 2.801, 8.6], [1.047, 3.998, 2.581], [9.056, 4.077, 3.888], [10.194, 0.738, 9.579], [5.052, 2.571, 8.835], [2.018, 1.102, 7.889], [0.793, 4.73, 5.441], [5.443, 0.449, 0.585], [5.396, 5.957, 7.543], [10.391, 7.439, 6.037], [5.361, 0.503, 6.993], [3.307, 6.42, 2.567], [1.797, 9.574, 5.741], [10.658, 5.46, 8.748], [6.0, 6.566, 1.225], [5.133, 9.081, 2.4], [5.592, 6.76, 4.507], [7.688, 5.397, 9.558], [5.9, 8.076, 9.624], [9.543, 3.627, 0.925], [10.49, 9.754, 3.554], [7.013, 8.839, 6.748], [8.043, 9.105, 1.147], [7.225, 0.238, 8.975], [2.515, 9.088, 3.083]], "Sn": [[6.478, 1.807, 10.176], [1.571, 0.023, 4.063], [2.025, 5.035, 9.199], [1.588, 7.768, 6.585], [6.23, 10.521, 5.265], [8.946, 4.45, 8.29], [4.109, 7.998, 3.871], [1.917, 5.404, 3.891], [5.938, 9.592, 8.314], [10.096, 2.668, 2.884]], "Zn": [[6.139, 2.379, 7.174], [7.733, 4.335, 0.965], [9.977, 7.975, 4.094], [5.735, 4.693, 9.192], [2.149, 2.412, 1.282], [4.93, 8.045, 0.71], [3.151, 2.224, 9.077], [4.187, 7.207, 8.787], [9.21, 8.639, 7.175], [10.57, 2.442, 10.414], [9.647, 5.382, 5.277]]}}, "run_times": ["r²SCAN response to a field in our DFT code, 4 runs (95 to 97 atoms): 28 to 34 s each on one H100."]}